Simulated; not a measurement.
{"material": "CoAl(110) on TiB(101) (FeB structure)", "family": "metal films on borides", "design": {"metal": "CoAl(110)", "substrate": "TiB(101)"}, "interface": "CoAl(110) on TiB(101) (FeB structure)", "metal_structure": "caesium chloride", "model": "A clean film on a clean face, at 0 K. It is strained to a common cell with at least six of its atoms to a layer, and never to a smaller one or a multiple of that, even where the two lattices match, so it usually meets the face at many different sites. The work of adhesion is the work to part them, or twice the metal's surface energy if that is less. The contact angle follows from it by the Young–Dupré equation.", "method": "r²SCAN+rVV10 with PAW at 450 eV, in the DFT code. The learned potential PET-MAD searched for the face's reconstruction and the film's placing, and DFT relaxed the lowest that it found, with the ceramic's lower half held and the film's outer layers rigid. There is no dipole correction. Each material's crystal and surface energy, and an insulator's band edges, were calculated once beforehand, and aren't among this design's timed runs.", "check_against_measurements": {"summary": "The work of adhesion was compared with published wetting, mostly read at second hand (Samsonov 1973, Passerone 2006 and 2007, and others). Nearly all is of liquid drops, whose works were divided by 0.78, the median ratio of the liquids' measured tensions to the calculated surface energies. On 18 pairs, changes were 1.21 J/m² off, against 1.36 for predicting none. All 18 were calculated to wet fully, though 13 were measured at over 90°, perhaps on oxidised faces. Each value is then twice the metal's surface energy, whatever the substrate. With one disputed pair, Cu on TiB₂, the method is no better than predicting no change. The height is unchecked. Those pairs are all on TiB₂, ZrB₂ and HfB₂, so the other borides are unchecked, as are films of Sb, Bi and compounds.", "properties": {"work of adhesion": {"bar": "missed, with an error in a change of 1.21 J/m² where at most 0.45 was allowed, and 55% of signs right where 80% were needed", "least_change_taken_as_resolved": "1.3 J/m²"}}}, "warnings": ["The film is perfectly ordered, and none of its elements is let gather at a face. Its contact angle is only formal."], "caution": "Some of these results are doubtful; see the notes after them.", "work_of_adhesion_J_per_m2": 3.42, "work_to_part_J_per_m2": 3.42, "work_to_part_before_sides_relax_J_per_m2": 5.79, "work_to_part_by_PET_MAD_J_per_m2": 3.01, "given_back_as_sides_relax_J_per_m2": {"film": 1.93, "ceramic": 0.45}, "contact_angle_degrees": 74, "metal_surface_energy_J_per_m2": 2.67, "ceramic_surface_energy_mean_of_both_faces_J_per_m2": 3.3, "first_layer_above_highest_ceramic_atom_angstrom": 1.6, "first_layer_to_nearest_ceramic_atom": {"Al–Ti": {"least_angstrom": 2.44, "mean_angstrom": 2.81, "film_atoms": 6, "film_atoms_near_the_least": 3, "near_means_within_angstrom": 0.35}, "Al–B": {"least_angstrom": 2.19, "mean_angstrom": 2.46, "film_atoms": 6, "film_atoms_near_the_least": 5, "near_means_within_angstrom": 0.35}, "Co–Ti": {"least_angstrom": 2.21, "mean_angstrom": 2.51, "film_atoms": 6, "film_atoms_near_the_least": 3, "near_means_within_angstrom": 0.35}, "Co–B": {"least_angstrom": 1.96, "mean_angstrom": 2.26, "film_atoms": 6, "film_atoms_near_the_least": 5, "near_means_within_angstrom": 0.35}}, "in_the_top_angstrom_of_a_cell_of_the_bare_face": "1 Ti and 3 B", "area_angstrom2": 69.4, "film_principal_strains": [0.0593, -0.0271], "angle_as_laid_between_film_shortest_in_plane_bond_and_face_shortest_repeat_degrees": 32.0, "k_mesh": [4, 3, 1], "crystals": ["TiB is indexed in Pnma, with a = 6.091 Å, b = 3.044 Å, c = 4.550 Å, as DFT relaxed it. It started from the Crystallography Open Database's entry 9008946, which PET-MAD relaxed first.", "CoAl is indexed in Pm-3m, with a = 2.818 Å, as DFT relaxed it. It started from the Materials Project's entry mp-284, which PET-MAD relaxed first."], "structure_relaxed_by_PET_MAD": {"cell_angstrom": [[-7.603, 3.044, 0.0], [0.0, -9.133, 0.0], [0.0, 0.0, 28.703]], "elements": ["Ti", "Ti", "Ti", "Ti", "Ti", "Ti", "Ti", "Ti", "Ti", "B", "B", "B", "B", "B", "B", "B", "B", "B", "B", "B", "B", "Ti", "Ti", "Ti", "Ti", "Ti", "Ti", "Ti", "Ti", "Ti", "Ti", "Ti", "Ti", "B", "B", "B", "B", "B", "B", "B", "B", "B", "B", "B", "B", "Ti", "Ti", "Ti", "Ti", "Ti", "Ti", "Ti", "Ti", "Ti", "Ti", "Ti", "Ti", "B", "B", "B", "B", "B", "B", "B", "B", "B", "B", "B", "B", "Ti", "Ti", "Ti", "Al", "Al", "Al", "Al", "Al", "Al", "Co", "Co", "Co", "Co", "Co", "Co", "Al", "Al", "Al", "Al", "Al", "Al", "Co", "Co", "Co", "Co", "Co", "Co", "Al", "Al", "Al", "Al", "Al", "Al", "Co", "Co", "Co", "Co", "Co", "Co", "Al", "Al", "Al", "Al", "Al", "Al", "Co", "Co", "Co", "Co", "Co", "Co"], "positions_angstrom": [[-2.769, -3.806, 5.5], [-2.769, -0.762, 5.5], [-2.769, -6.85, 5.5], [-0.435, -5.328, 5.898], [-0.435, -2.284, 5.898], [-0.435, -8.373, 5.898], [-4.921, -5.328, 6.732], [-4.921, -2.284, 6.732], [-4.921, 0.76, 6.732], [-6.701, -3.806, 7.024], [-6.701, -0.762, 7.024], [-6.701, 2.282, 7.024], [-2.59, -5.328, 7.208], [-2.59, -2.284, 7.208], [-2.59, 0.76, 7.208], [-3.426, -3.806, 7.711], [-3.426, -0.762, 7.711], [-3.426, -6.85, 7.711], [-6.94, -5.328, 7.935], [-6.94, -2.284, 7.935], [-6.94, 0.76, 7.935], [-1.108, -3.806, 8.189], [-1.108, -0.762, 8.189], [-1.108, -6.85, 8.189], [-5.55, -3.806, 9.075], [-5.55, -0.761, 9.075], [-5.55, -6.85, 9.075], [-3.172, -5.328, 9.488], [-3.172, -2.284, 9.488], [-3.172, 0.761, 9.488], [-0.033, -5.327, 10.375], [-0.033, -2.283, 10.375], [-0.033, -8.372, 10.375], [-1.806, -3.801, 10.64], [-1.807, -0.759, 10.652], [-1.801, -6.85, 10.644], [-5.303, -5.327, 10.836], [-5.305, -2.283, 10.853], [-5.302, 0.755, 10.845], [-6.142, -3.802, 11.342], [-6.136, -0.766, 11.352], [-6.14, 2.28, 11.34], [-2.058, -5.326, 11.583], [-2.054, -2.277, 11.589], [-2.057, 0.761, 11.591], [-3.82, -3.792, 11.845], [-3.813, -0.774, 11.872], [-3.812, -6.856, 11.834], [-0.715, -3.799, 12.724], [-0.722, -0.74, 12.755], [-0.741, -6.854, 12.77], [-5.909, -5.316, 13.066], [-5.912, -2.303, 13.129], [-5.904, 0.744, 13.097], [-2.794, -5.304, 14.05], [-2.784, -2.253, 14.204], [-2.797, 0.706, 14.139], [-4.524, -3.816, 14.271], [-4.552, -0.786, 14.338], [-4.52, -6.867, 14.179], [-0.523, -5.32, 14.499], [-0.452, -2.253, 14.469], [-0.544, -8.353, 14.606], [-1.24, -3.75, 14.922], [-1.193, -0.785, 15.02], [-1.354, -6.784, 15.071], [-4.766, -5.379, 15.03], [-4.829, -2.35, 15.268], [-4.845, 0.767, 15.197], [-6.583, -3.849, 15.379], [-6.593, -0.769, 15.28], [-6.539, 2.341, 15.28], [-7.277, -1.257, 17.58], [-10.879, 0.078, 17.059], [-8.495, -3.888, 17.326], [-12.435, -2.262, 17.226], [-9.678, -6.27, 17.091], [-5.814, -8.085, 17.354], [-9.243, -1.883, 16.444], [-5.728, -2.975, 17.252], [-11.11, -3.909, 16.047], [-7.25, -5.934, 17.332], [-11.87, -6.846, 16.519], [-8.495, -8.413, 16.579], [-9.199, -0.528, 19.181], [-5.257, -1.953, 19.278], [-10.431, -3.048, 19.099], [-6.57, -4.542, 19.208], [-11.598, -5.579, 19.162], [-7.919, -7.166, 19.199], [-7.908, -2.563, 19.3], [-11.693, -1.001, 19.187], [-9.117, -5.09, 19.252], [-5.346, -6.621, 19.229], [-10.39, -7.614, 19.098], [-6.603, -9.112, 19.372], [-7.244, -1.268, 21.21], [-11.046, 0.254, 21.21], [-8.512, -3.805, 21.21], [-12.313, -2.283, 21.21], [-9.779, -6.342, 21.21], [-5.977, -7.864, 21.21], [-9.779, -1.776, 21.21], [-5.977, -3.298, 21.21], [-11.046, -4.312, 21.21], [-7.244, -5.835, 21.21], [-12.313, -6.849, 21.21], [-8.512, -8.372, 21.21], [-9.145, -0.507, 23.203], [-5.344, -2.029, 23.203], [-10.412, -3.044, 23.203], [-6.611, -4.566, 23.203], [-11.679, -5.581, 23.203], [-7.878, -7.103, 23.203], [-7.878, -2.537, 23.203], [-11.679, -1.015, 23.203], [-9.145, -5.074, 23.203], [-5.344, -6.596, 23.203], [-10.412, -7.61, 23.203], [-6.611, -9.133, 23.203]]}, "structure_relaxed_by_DFT": {"cell_angstrom": [[-7.603, 3.044, 0.0], [0.0, -9.133, 0.0], [0.0, 0.0, 28.703]], "elements": ["Ti", "Ti", "Ti", "Ti", "Ti", "Ti", "Ti", "Ti", "Ti", "B", "B", "B", "B", "B", "B", "B", "B", "B", "B", "B", "B", "Ti", "Ti", "Ti", "Ti", "Ti", "Ti", "Ti", "Ti", "Ti", "Ti", "Ti", "Ti", "B", "B", "B", "B", "B", "B", "B", "B", "B", "B", "B", "B", "Ti", "Ti", "Ti", "Ti", "Ti", "Ti", "Ti", "Ti", "Ti", "Ti", "Ti", "Ti", "B", "B", "B", "B", "B", "B", "B", "B", "B", "B", "B", "B", "Ti", "Ti", "Ti", "Al", "Al", "Al", "Al", "Al", "Al", "Co", "Co", "Co", "Co", "Co", "Co", "Al", "Al", "Al", "Al", "Al", "Al", "Co", "Co", "Co", "Co", "Co", "Co", "Al", "Al", "Al", "Al", "Al", "Al", "Co", "Co", "Co", "Co", "Co", "Co", "Al", "Al", "Al", "Al", "Al", "Al", "Co", "Co", "Co", "Co", "Co", "Co"], "positions_angstrom": [[-2.769, -3.806, 5.5], [-2.769, -0.762, 5.5], [-2.769, -6.85, 5.5], [-0.435, -5.328, 5.898], [-0.435, -2.284, 5.898], [-0.435, -8.373, 5.898], [-4.921, -5.328, 6.732], [-4.921, -2.284, 6.732], [-4.921, 0.76, 6.732], [-6.701, -3.806, 7.024], [-6.701, -0.762, 7.024], [-6.701, 2.282, 7.024], [-2.59, -5.328, 7.208], [-2.59, -2.284, 7.208], [-2.59, 0.76, 7.208], [-3.426, -3.806, 7.711], [-3.426, -0.762, 7.711], [-3.426, -6.85, 7.711], [-6.94, -5.328, 7.935], [-6.94, -2.284, 7.935], [-6.94, 0.76, 7.935], [-1.108, -3.806, 8.189], [-1.108, -0.762, 8.189], [-1.108, -6.85, 8.189], [-5.55, -3.806, 9.075], [-5.55, -0.761, 9.075], [-5.55, -6.85, 9.075], [-3.172, -5.328, 9.488], [-3.172, -2.284, 9.488], [-3.172, 0.761, 9.488], [-0.033, -5.327, 10.375], [-0.033, -2.283, 10.375], [-0.033, -8.372, 10.375], [-1.809, -3.805, 10.647], [-1.808, -0.759, 10.654], [-1.804, -6.85, 10.648], [-5.306, -5.328, 10.83], [-5.308, -2.282, 10.842], [-5.309, 0.756, 10.838], [-6.144, -3.803, 11.331], [-6.139, -0.764, 11.343], [-6.142, 2.28, 11.336], [-2.06, -5.326, 11.58], [-2.053, -2.278, 11.591], [-2.058, 0.759, 11.59], [-3.817, -3.786, 11.836], [-3.813, -0.776, 11.865], [-3.811, -6.858, 11.83], [-0.697, -3.792, 12.721], [-0.708, -0.742, 12.744], [-0.726, -6.859, 12.757], [-5.898, -5.306, 13.075], [-5.896, -2.309, 13.126], [-5.88, 0.746, 13.108], [-2.786, -5.312, 14.029], [-2.771, -2.261, 14.17], [-2.786, 0.716, 14.089], [-4.509, -3.813, 14.251], [-4.537, -0.782, 14.322], [-4.508, -6.869, 14.166], [-0.501, -5.319, 14.47], [-0.436, -2.254, 14.454], [-0.517, -8.35, 14.574], [-1.215, -3.764, 14.876], [-1.177, -0.786, 14.988], [-1.345, -6.792, 15.039], [-4.746, -5.373, 15.029], [-4.808, -2.342, 15.24], [-4.825, 0.768, 15.194], [-6.568, -3.829, 15.36], [-6.575, -0.768, 15.264], [-6.523, 2.356, 15.29], [-7.281, -1.262, 17.55], [-10.875, 0.045, 17.035], [-8.504, -3.876, 17.296], [-12.433, -2.295, 17.218], [-9.661, -6.264, 17.055], [-5.792, -8.105, 17.324], [-9.254, -1.851, 16.412], [-5.75, -2.995, 17.24], [-11.025, -3.862, 15.989], [-7.233, -5.92, 17.313], [-11.837, -6.886, 16.49], [-8.444, -8.406, 16.577], [-9.192, -0.531, 19.15], [-5.243, -1.952, 19.243], [-10.428, -3.053, 19.063], [-6.565, -4.549, 19.181], [-11.589, -5.585, 19.133], [-7.91, -7.166, 19.166], [-7.889, -2.568, 19.263], [-11.684, -1.003, 19.152], [-9.114, -5.092, 19.208], [-5.346, -6.633, 19.202], [-10.38, -7.618, 19.047], [-6.607, -9.119, 19.327], [-7.243, -1.269, 21.169], [-11.045, 0.253, 21.169], [-8.51, -3.806, 21.169], [-12.312, -2.284, 21.169], [-9.777, -6.343, 21.169], [-5.976, -7.865, 21.169], [-9.778, -1.776, 21.169], [-5.976, -3.298, 21.169], [-11.045, -4.313, 21.169], [-7.243, -5.835, 21.169], [-12.312, -6.85, 21.169], [-8.51, -8.372, 21.169], [-9.144, -0.508, 23.162], [-5.342, -2.03, 23.162], [-10.411, -3.045, 23.162], [-6.61, -4.567, 23.162], [-11.678, -5.582, 23.162], [-7.877, -7.104, 23.162], [-7.877, -2.538, 23.162], [-11.678, -1.015, 23.162], [-9.144, -5.074, 23.162], [-5.342, -6.596, 23.162], [-10.411, -7.611, 23.162], [-6.61, -9.133, 23.162]]}, "notes_on_the_results": {"warnings": ["The first layer has been pulled out of shape. For 1 of its 6 Co, the nearest atom of the film's other layers is 3.23 Å away, against 2.45 Å as it was laid. Parting the film just behind that layer wasn't calculated."]}, "run_times": ["search of a film's placings with PET-MAD (120 atoms): 155 s on 16 vCPUs (AMD EPYC).", "r²SCAN+rVV10 relaxation of a slab, 6 runs (48 to 120 atoms): 39 to 877 s each on 16 vCPUs (AMD EPYC, Intel Xeon)."]}